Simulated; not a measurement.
{"material": "amorphous SiO₂/largely crystalline HfO₂ with an oxide layer of 50% Nb and 50% Y", "family": "dipole layers between amorphous silica and largely crystalline hafnia", "design": {"dopant": "Nb", "codopant": "Y", "share": 50}, "added_cations_1e14_per_cm2": {"Nb": 3.63, "Y": 3.63}, "method": "Learned potentials made this structure. NEP89 quenched the two films, and PET-MAD relaxed them, and then, with every mass set to 25 u, melted the middle of the stack at 5000 K, held it at 3200 K for 4.5 ps, cooled it to 1400 K in 9 ps and then to 100 K, and relaxed it. r²SCAN at 500 eV (PAW, Γ point, dipole correction) then relaxed it for up to 12 steps, towards 0.12 eV/Å. Atoms tagged 0 stayed where the potentials put them, and those tagged 2 moved as one body. The undoped stacks' and crystalline oxides' values were calculated beforehand in the DFT code, with the same PAW files. A threshold shift is the vacuum step of a blank, which is the same stack with a layer of HfO₂, less this stack's.", "check_against_measurements": "This method missed its check: for six elements, differences between mean shifts were 0.32 V off, where 0.25 was allowed and predicting no change gives 0.44. That supports a large change's direction, and not its size. The other quantities are unchecked. No measured shift was compared for Nb. Measured with Y alone, in other stacks: −0.14 V for 0.1 nm of its oxide, and −0.22 V for 0.7 nm (Zheng et al., IEEE Transactions on Electron Devices, 2022).", "limits": "There is no silicon channel, gate metal or fixed charge, and the layer was put at the interface by hand. The potentials have no explicit long-range electrostatics. PET-MAD's energies favour large dipoles more than r²SCAN's do, so it probably exaggerates differences between layers. The slab's free faces can set its gap. The melt's height is fixed by an assumed volume for each oxide, which the added thickness mostly repeats.", "note": "This is one small glass. Its step scatters from glass to glass by 0.6 to 1.2 V, depending on the layer, so only the mean of many is a prediction. A state's shares are as the DFT code divides it among the atoms, and another division would give other shares.", "zero_of_the_shifts": "The blank only adds HfO₂ to HfO₂, which should shift nothing, yet its vacuum step lies 0.26 ± 0.05 V from that of the stack with no layer, for an unknown cause. So the zero of these shifts is unsure by about that much, and those from the blank were mostly more negative than the measured ones. This layer's mean shift is negative from the blank and positive from the stack with no layer, so the calculation doesn't show which way it moves a threshold.", "threshold_shift_of_all_cells_V": {"mean": -0.158, "standard_error": 0.061, "cells": 126, "mean_from_the_stack_with_no_layer": 0.104}, "r2SCAN": {"vacuum_step_hafnia_less_silica_eV": -1.07, "slab_gap_eV": 3.214, "highest_filled_state_shares": {"O": 0.94, "Si": 0.0, "Hf": 0.06, "Nb": 0.0, "Y": 0.0}, "lowest_empty_state_shares": {"O": 0.31, "Si": 0.0, "Hf": 0.05, "Nb": 0.63, "Y": 0.01}, "threshold_shift_V": 0.186, "largest_force_left_eV_per_angstrom": 0.302, "dopants": {"Nb": {"effective_coordination_number": 4.6, "oxygen_bond_angstrom": 1.926, "share_of_its_oxygens_on_Si": 0.0, "share_of_its_oxygens_on_Hf": 0.79}, "Y": {"effective_coordination_number": 5.56, "oxygen_bond_angstrom": 2.277, "share_of_its_oxygens_on_Si": 0.14, "share_of_its_oxygens_on_Hf": 0.67}}, "Si_O_Si_bridges": 47, "oxygens_on_one_Si": 2, "O_O_bonds": 0}, "structure_from_the_learned_potentials": {"cell_angstrom": [10.5, 10.5, 30.0], "elements": "O Si O O O O Si O O O Si O O Si O O Si Si Si O O Si O O O Si Si O Si O O O Si O O Si Si O O Si O Si O Si O O O O Si Si O O Si O O Si O O Si O O O O O O O Si O O O Si O O O Hf O O O O O Hf O O Hf O O Hf O O O Hf O O O Hf O O O Hf O Hf O O O O O O O O O O O Hf O O Hf Hf Hf O O Hf O O Hf Hf Hf Hf Hf Hf Hf O O O Hf Hf Hf O O O O O O Hf O Nb O Y Y Nb O O O O O O Y O Nb Nb O O O O O O O O Y", "tags": "010010001011001101110100101100110100100110001000000100100001011101101111112212221112112212212112212111222112122222112122222121222111111121111212111111111111111111111111", "positions_angstrom": [[7.891, 5.193, 6.619], [9.31, 1.878, 10.672], [6.822, 0.282, 8.348], [1.609, 0.13, 8.299], [1.883, 1.501, 10.571], [0.536, 1.276, 6.177], [8.693, 3.921, 7.283], [8.406, 7.182, 8.32], [3.525, 8.94, 12.22], [0.491, 7.145, 8.212], [8.896, 4.71, 10.376], [7.792, 1.801, 10.157], [2.058, 3.404, 5.669], [9.74, 7.282, 9.258], [9.735, 6.109, 10.402], [7.071, 8.904, 10.206], [4.563, 2.6, 8.557], [2.196, 8.266, 11.523], [3.46, 4.891, 12.101], [7.384, 5.01, 10.846], [5.439, 8.671, 8.052], [9.917, 9.516, 11.389], [3.94, 5.146, 5.53], [1.858, 6.798, 5.939], [3.089, 5.384, 10.57], [4.308, 0.776, 6.228], [6.111, 5.93, 11.181], [1.001, 9.388, 11.684], [6.03, 9.64, 9.202], [7.02, 7.79, 6.146], [6.057, 9.701, 12.473], [4.003, 1.011, 12.195], [7.302, 1.797, 8.614], [9.792, 8.754, 9.944], [4.41, 7.724, 5.784], [0.564, 7.515, 6.616], [7.146, 8.667, 11.816], [9.622, 7.086, 5.988], [4.414, 2.258, 5.48], [3.209, 2.088, 11.287], [9.611, 0.617, 11.627], [1.221, 1.483, 9.101], [6.127, 2.892, 8.655], [3.434, 6.524, 6.266], [1.609, 6.986, 12.238], [3.928, 3.719, 7.603], [5.436, 10.142, 5.871], [4.317, 1.161, 7.82], [8.194, 6.815, 6.739], [3.628, 3.622, 6.014], [8.135, 2.38, 7.33], [0.012, 4.48, 14.451], [0.884, 2.815, 6.598], [3.536, 6.479, 7.876], [10.136, 1.555, 9.324], [1.424, 10.497, 6.677], [8.848, 4.271, 8.843], [2.868, 0.084, 5.941], [5.616, 8.594, 6.435], [9.532, 3.425, 11.191], [0.703, 9.109, 6.358], [6.64, 7.149, 12.119], [2.898, 3.36, 12.214], [4.842, 10.155, 10.178], [10.112, 3.799, 6.509], [4.081, 2.642, 10.065], [3.624, 6.565, 9.524], [1.507, 2.741, 8.114], [5.233, 6.521, 9.947], [8.698, 8.845, 12.283], [4.608, 10.059, 11.796], [2.782, 7.877, 10.016], [9.882, 6.773, 15.596], [1.078, 9.355, 20.186], [10.037, 0.674, 22.991], [8.289, 10.058, 22.704], [10.072, 7.89, 18.916], [6.537, 9.736, 24.516], [8.288, 7.334, 22.512], [8.284, 2.084, 22.504], [0.864, 3.158, 15.623], [9.941, 5.272, 17.66], [2.6, 3.11, 16.815], [4.786, 8.588, 24.093], [9.674, 2.962, 16.453], [7.46, 3.541, 20.041], [1.286, 8.59, 24.096], [1.285, 4.812, 22.706], [7.465, 3.56, 14.979], [4.786, 10.059, 22.701], [8.286, 3.335, 24.09], [4.831, 2.382, 15.066], [8.287, 4.809, 22.704], [2.964, 6.144, 21.002], [0.483, 6.992, 17.259], [3.037, 2.043, 24.46], [3.041, 7.294, 24.469], [4.648, 5.025, 16.502], [6.536, 5.923, 22.995], [2.944, 0.948, 20.76], [8.809, 4.965, 15.794], [4.736, 0.11, 19.044], [4.784, 4.811, 22.705], [6.533, 7.295, 24.464], [6.535, 2.043, 24.458], [1.747, 6.211, 18.749], [2.789, 3.412, 19.5], [4.782, 7.336, 22.509], [4.717, 5.692, 18.896], [4.784, 2.085, 22.504], [10.033, 2.042, 24.463], [1.286, 10.06, 22.703], [3.036, 0.674, 22.989], [1.283, 7.338, 22.514], [9.98, 0.832, 20.826], [10.104, 10.03, 18.837], [8.288, 8.588, 24.095], [4.749, 7.018, 20.438], [3.035, 9.736, 24.516], [1.283, 2.087, 22.506], [4.785, 3.335, 24.09], [10.038, 9.734, 24.52], [10.034, 7.292, 24.472], [1.332, 7.357, 20.354], [10.036, 5.925, 22.998], [8.902, 4.863, 19.297], [1.284, 3.338, 24.092], [6.538, 0.672, 22.988], [3.035, 5.926, 22.997], [6.226, 6.003, 17.416], [7.005, 6.046, 15.562], [3.321, 8.311, 19.799], [6.683, 1.025, 20.792], [8.009, 7.659, 20.388], [2.735, 10.05, 19.063], [3.069, 4.897, 17.92], [6.535, 4.484, 24.518], [6.605, 6.182, 20.983], [7.583, 4.374, 17.552], [9.854, 6.195, 20.772], [6.144, 8.553, 20.282], [10.035, 4.483, 24.52], [1.289, 2.276, 20.277], [3.034, 4.484, 24.52], [1.278, 10.106, 16.016], [1.389, 8.642, 14.975], [1.259, 6.379, 14.222], [4.785, 2.126, 20.166], [8.327, 1.925, 20.363], [5.234, 2.501, 17.913], [5.164, 4.949, 12.12], [7.733, 6.535, 18.802], [1.852, 5.629, 16.339], [1.289, 1.299, 15.066], [10.076, 3.357, 20.092], [5.545, 4.561, 14.557], [8.128, 9.424, 19.196], [6.279, 9.597, 18.446], [4.07, 1.908, 16.617], [1.172, 1.011, 18.717], [10.063, 10.194, 16.751], [3.247, 5.398, 13.62], [1.577, 8.939, 17.659], [5.775, 8.052, 17.59], [3.143, 0.235, 16.856], [6.608, 0.243, 17.036], [8.662, 1.349, 18.626], [7.584, 2.225, 16.779]]}, "structure_after_r2SCAN": {"cell_angstrom": [10.5, 10.5, 30.0], "elements": "O Si O O O O Si O O O Si O O Si O O Si Si Si O O Si O O O Si Si O Si O O O Si O O Si Si O O Si O Si O Si O O O O Si Si O O Si O O Si O O Si O O O O O O O Si O O O Si O O O Hf O O O O O Hf O O Hf O O Hf O O O Hf O O O Hf O O O Hf O Hf O O O O O O O O O O O Hf O O Hf Hf Hf O O Hf O O Hf Hf Hf Hf Hf Hf Hf O O O Hf Hf Hf O O O O O O Hf O Nb O Y Y Nb O O O O O O Y O Nb Nb O O O O O O O O Y", "tags": "010010001011001101110100101100110100100110001000000100100001011101101111112212221112112212212112212111222112122222112122222121222111111121111212111111111111111111111111", "positions_angstrom": [[7.891, 5.193, 6.619], [9.303, 1.894, 10.678], [6.822, 0.282, 8.348], [1.609, 0.13, 8.299], [1.887, 1.524, 10.567], [0.536, 1.276, 6.177], [8.693, 3.921, 7.283], [8.406, 7.182, 8.32], [3.522, 8.955, 12.193], [0.491, 7.145, 8.212], [8.879, 4.719, 10.372], [7.79, 1.817, 10.153], [2.058, 3.404, 5.669], [9.74, 7.282, 9.258], [9.724, 6.112, 10.398], [7.067, 8.906, 10.208], [4.563, 2.6, 8.557], [2.182, 8.327, 11.469], [3.41, 4.938, 12.048], [7.36, 5.025, 10.816], [5.439, 8.671, 8.052], [9.913, 9.537, 11.373], [3.94, 5.146, 5.53], [1.858, 6.798, 5.939], [3.039, 5.416, 10.519], [4.308, 0.776, 6.228], [6.094, 5.949, 11.155], [1.015, 9.481, 11.606], [6.03, 9.64, 9.202], [7.02, 7.79, 6.146], [6.055, 9.712, 12.474], [4.005, 1.03, 12.189], [7.302, 1.797, 8.614], [9.782, 8.756, 9.938], [4.41, 7.724, 5.784], [0.564, 7.515, 6.616], [7.145, 8.676, 11.818], [9.622, 7.086, 5.988], [4.414, 2.258, 5.48], [3.208, 2.112, 11.285], [9.577, 0.628, 11.631], [1.221, 1.483, 9.101], [6.127, 2.892, 8.655], [3.434, 6.524, 6.266], [1.522, 7.075, 12.158], [3.928, 3.719, 7.603], [5.436, 10.142, 5.871], [4.317, 1.161, 7.82], [8.194, 6.815, 6.739], [3.628, 3.622, 6.014], [8.135, 2.38, 7.33], [-0.062, 4.67, 14.5], [0.884, 2.815, 6.598], [3.536, 6.479, 7.876], [10.136, 1.561, 9.334], [1.424, 10.497, 6.677], [8.848, 4.271, 8.843], [2.868, 0.084, 5.941], [5.616, 8.594, 6.435], [9.516, 3.442, 11.198], [0.703, 9.109, 6.358], [6.629, 7.156, 12.111], [2.891, 3.397, 12.193], [4.847, 10.17, 10.174], [10.112, 3.799, 6.509], [4.088, 2.655, 10.065], [3.611, 6.598, 9.508], [1.507, 2.741, 8.114], [5.218, 6.553, 9.931], [8.701, 8.849, 12.273], [4.61, 10.076, 11.789], [2.791, 7.928, 9.976], [9.725, 7.036, 15.405], [0.514, 9.781, 20.105], [9.467, 1.138, 22.96], [7.72, 10.522, 22.673], [9.744, 8.294, 18.685], [5.968, 10.2, 24.485], [7.718, 7.799, 22.481], [7.715, 2.549, 22.474], [0.567, 3.217, 15.629], [9.65, 5.669, 17.544], [2.338, 3.454, 16.653], [4.216, 9.053, 24.062], [9.347, 3.24, 16.472], [7.045, 4.037, 19.952], [0.716, 9.055, 24.066], [0.716, 5.276, 22.676], [7.324, 3.992, 14.808], [4.216, 10.523, 22.67], [7.716, 3.8, 24.06], [4.828, 2.84, 15.293], [7.717, 5.274, 22.673], [2.422, 6.534, 20.964], [0.271, 7.402, 17.129], [2.468, 2.508, 24.429], [2.471, 7.759, 24.438], [4.417, 5.494, 16.399], [5.967, 6.388, 22.964], [2.387, 1.368, 20.758], [8.631, 5.328, 15.709], [4.194, 0.605, 18.981], [4.214, 5.275, 22.674], [5.963, 7.76, 24.433], [5.966, 2.508, 24.427], [1.357, 6.565, 18.707], [2.247, 3.817, 19.486], [4.213, 7.8, 22.478], [4.294, 6.292, 18.747], [4.214, 2.549, 22.473], [9.463, 2.506, 24.432], [0.716, 10.524, 22.673], [2.466, 1.138, 22.958], [0.713, 7.802, 22.483], [9.422, 1.294, 20.789], [9.588, 10.421, 18.775], [7.718, 9.052, 24.064], [4.142, 7.445, 20.389], [2.465, 10.201, 24.486], [0.713, 2.551, 22.476], [4.215, 3.8, 24.059], [9.468, 10.199, 24.489], [9.464, 7.757, 24.442], [0.797, 7.759, 20.253], [9.466, 6.39, 22.967], [8.546, 5.294, 19.156], [0.715, 3.802, 24.062], [5.968, 1.137, 22.958], [2.465, 6.39, 22.966], [5.923, 6.484, 17.299], [6.808, 6.478, 15.514], [2.747, 8.791, 19.902], [6.145, 1.491, 20.738], [7.403, 8.033, 20.39], [2.229, 10.477, 19.021], [2.783, 5.254, 17.796], [5.966, 4.948, 24.487], [6.008, 6.655, 20.944], [7.253, 4.776, 17.432], [9.306, 6.676, 20.7], [5.538, 9.001, 20.11], [9.466, 4.947, 24.489], [0.775, 2.681, 20.234], [2.464, 4.948, 24.489], [1.003, 10.331, 15.922], [1.158, 8.839, 14.926], [1.157, 6.544, 14.184], [4.183, 2.59, 20.206], [7.798, 2.388, 20.298], [4.57, 3.261, 18.113], [5.11, 4.999, 12.07], [7.316, 6.93, 18.785], [1.779, 6.211, 16.302], [0.829, 1.434, 14.865], [9.59, 3.778, 20.026], [5.366, 4.962, 14.519], [7.643, 9.777, 19.184], [5.838, 10.11, 18.438], [3.967, 2.171, 16.741], [0.652, 1.404, 18.666], [9.788, 10.389, 16.721], [3.176, 5.531, 13.526], [1.44, 9.219, 17.555], [5.536, 8.645, 17.429], [2.685, 0.707, 16.77], [5.749, 0.971, 17.033], [8.059, 1.706, 18.554], [7.224, 2.69, 16.597]]}, "run_times": ["melt and quench of 2 cells with the learned potential PET-MAD, 64 runs (168 atoms): 2,430 to 6,181 s each on 4 vCPUs (AMD EPYC, Intel Xeon).", "r²SCAN relaxation, 128 runs (168 atoms): 105 to 1,023 s each on 16 vCPUs (AMD EPYC, Intel Xeon).", "HSE06 single point, 4 runs (168 atoms): 433 to 1,474 s each on 16 vCPUs (AMD EPYC, Intel Xeon)."]}